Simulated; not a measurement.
{"formula": "La4Ag2S", "space_group": "C2/m", "property": "magnetic ground state among collinear orders", "method": {"name": "r²SCAN", "program": "dft", "known_error": "On metals with no moment on V to Ni or in an f shell in our tests, it told rightly whether a magnet has a net moment or is an antiferromagnet in 4 of 7, gave moments to 7 of 18 that have no magnetic order, and made weak magnets' moments several times too large. Its competing phases and elements may have used any of our builds. Put on one zero, their energies agreed within 0.13 meV per atom in nine of ten, but about one magnetic run in fifty ended in another state."}, "notes": ["The moments are spins alone, and a site's is that within a sphere whose radius is about 0.4 of its atom's shortest bond.", "A label such as La1 counts that element's sites, in the structure's order."], "caution": "Some of these results are doubtful; see the notes after them.", "values": {"magnetic_order": "ferromagnetic", "kind_of_order_is_decided_in_this_method": false, "net_moment_μB_per_formula_unit": 0.35, "magnetisation_T": 0.019, "site_moments_μB": {"La1": 0.09, "La2": -0.04}, "spin_polarisation_at_fermi_level_percent": -14, "list_of_orders": [{"order": "parallel spins", "energy_meV_per_magnetic_atom": 0}, {"order": "no moments", "energy_meV_per_magnetic_atom": 15.4}]}, "structure": {"cell": {"a": 13.794, "b": 4.179, "c": 8.94, "beta": 124.86}, "sites": [["La", "4i", 0.0948, 0, 0.3871], ["La", "4i", 0.3351, 0, 0.9251], ["Ag", "4i", 0.3827, 0, 0.3244], ["S", "2a", 0, 0, 0]], "relaxed_in": "r²SCAN", "starting_structure": "a calculated one from the Alexandria database"}, "ground_state": {"method": "r²SCAN", "program": "dft", "energy_above_hull_meV_per_atom": 45}, "notes_on_the_results": {"notes": ["By their coarse meshes of k-points, the list's energies can be several meV off.", "The polarisation is averaged over about 0.1 eV, and is negative since it favours the minority spin.", "The magnetic order is undecided, since a rougher run with opposed spins, which are slight within the atomic spheres, ended near or below parallel spins and wasn't followed up. The values are for the lowest of the other states. The pairs that S bridges at over 140° are La–S–La at 5.84 Å (180°). DFT often gives a metal weak moments that the real one lacks, so this one's may not be real.", "No state is clearly lower than this one, of those found from seven collinear starts. The list's distances and energies, per magnetic atom, are from rougher runs with fewer k-points, on the structure relaxed from parallel spins. With the two compared states relaxed and with the full k-points, the best other state lies 15.4 meV per magnetic atom higher. One rougher run, whose opposed spins are slight within the atomic spheres, ended 3.5 meV per magnetic atom above parallel spins, and isn't counted among the other states. So parallel spins may lead by less or not at all. The atoms that count as magnetic here are half of the La."]}}